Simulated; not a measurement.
{"molecule": "SnEt3", "what": "The cross section and rate for the ionisation of triethyltin by electrons, with its polarisability, in the gas", "formula": "C6H15Sn", "ligands": {"Et": "ethyl"}, "about": "Each species is calculated as one molecule in vacuum, in its lowest form found. Molecules are chosen to fill series, and some have never been made.", "series": ["The ions of MEt3, in the gas", "The ions of SnEt2X, in the gas", "The ions of SnX3, in the gas", "The ions of SnH₃₋ₙEtₙ, in the gas", "The ions of SnMe₃₋ₙEtₙ, in the gas", "The ions of SnEtₙ, in the gas", "The ions of SnEt₃₋ₙClₙ, in the gas"], "method": {"structure": "The lowest form found of the neutral, a doublet, from starts that the learned potential OrbMol-v2 proposed. It was relaxed in ωB97X-D3(BJ), in PySCF.", "cross_section": "The binary-encounter-Bethe (BEB) model of Kim and Rudd (Phys. Rev. A 50, 3954), a formula with no fitted constant, on the binding and kinetic energies of Hartree–Fock orbitals from PySCF 2.15.1. Those are in def2-TZVP. The level with the largest share (95%) of the orbital that ωB97X-D3(BJ)'s ion lacks is moved to ωB97M-V's vertical ionisation energy, as is any that lies above that, and the others keep Hartree–Fock's energies, which are often too deep. The rates depend strongly on those levels, so they're rougher than the peak. It's the total over all the ions that a collision gives, but leaves out excitation followed by autoionisation. Orbitals of like energies are listed together. Atoms beyond Ne have that basis uncontracted, and SBKJC core potentials, after Huo and Kim (Chem. Phys. Lett. 319, 576). Ionisation from those cores is left out.", "on_G₀W₀'s_levels": "The same sum, on ωB97X-D3(BJ)'s orbitals in that basis, with their binding energies from PySCF's G₀W₀ (density-fitted, by analytic continuation), and with no level moved. Each estimates a band of the photoelectron spectrum, without spin–orbit coupling, though beyond about 20 eV a real band often breaks up into satellites. Levels that DFT puts deeper than 40 eV only keep DFT's energies, and are marked so. A level's make-up is Löwdin's, in the free atoms' orbitals. Each spin has levels of its own, which only roughly stand for the ion's multiplets.", "dipole_and_polarisability": "ωB97M-V without its VV10 term, in PySCF, with all electrons in x2c-TZVPPall and diffuse functions. The polarisability is the electronic part alone, from the dipole in small static fields."}, "checks_against_measurements": ["On 13 measured peak cross sections of main-group molecules (etchants, CO2 and halides of Si, Ga, Ge and Sn), BEB on Hartree–Fock's levels is off by a mean of 1.54 Å² (20.6%), and it misses the limits that were set beforehand (20% in values, 50% in their differences, and 85% of those with the right sign). Its mean signed error is -9.8%, and its largest is 3.71 Å². Its differences between related molecules are 38% off, and 10 of the 11 that are clearly not zero have the right sign. On those 13, BEB on G₀W₀'s levels is off by 22.7%, and misses the limits too. On 7 more (alcohols, oxides of nitrogen and C2H2), which are too few to judge, the two are off by 12.5% and 20.6%, or 16.1% and 19.5% with a rough value for SiMe4.", "The rates, and the cross sections away from the peak, aren't checked.", "On 240 measured photoelectron bands up to 20 eV, of 50 small closed-shell molecules with no metal (matched in order), G₀W₀ is off by a mean of 0.24 eV (1.6%) and at most 1.0 eV, which passes the limit of 3% that was set beforehand. On 58 measured first bands of closed shells, many with heavy atoms, G₀W₀ is off by a mean of 0.15 eV (1.3%) and at most 0.5 eV, which passes the limit of 3% that was set beforehand. Radicals' aren't checked.", "On 16 measured polarisabilities (of hydrides, halides, three metallocenes and OsO4), ωB97M-V is off by a mean of 0.31 Å³ (3.6%), which passes the limit of 6% that was set beforehand, as do its trends. It had no case like this one, so this counts as unchecked."], "vertical_ionisation_energy_eV": {"ωB97M-V": 6.97, "PBE0-D3(BJ)": 6.91, "r²SCAN-D4": 6.94, "B2GP-PLYP-D3(BJ)": 6.9, "CCSD(T)": 6.97}, "Hartree–Fock_orbitals_[binding_eV,kinetic_eV,electrons]": [[7.8, 16.3, 1, "moved to the ionisation energy"], [9.6, 26.7, 2], [10.0, 27.3, 2], [13.2, 27.4, 6], [13.4, 25.0, 1], [13.7, 27.5, 1], [13.8, 31.5, 4], [14.3, 29.0, 2], [15.3, 25.7, 4], [16.0, 23.8, 3], [16.5, 22.3, 4], [17.0, 18.7, 1], [22.3, 33.1, 4], [22.7, 31.4, 2], [27.4, 33.9, 6], [305.2, 436.0, 12]], "BEB_cross_section_Å²": {"8 eV": 0.243, "10 eV": 0.761, "12 eV": 1.75, "15 eV": 3.68, "20 eV": 8.48, "30 eV": 15.2, "50 eV": 20.4, "70 eV": 21.2, "100 eV": 20.3, "200 eV": 15.6, "500 eV": 8.96, "1000 eV": 5.38}, "its_peak": {"eV": 68, "Å²": 21.2}, "BEB_rate_coefficient_for_Maxwellian_electrons_m³_per_s": {"kT = 2 eV": {"value": 1.1e-15, "with_the_methods'_highest_and_lowest_ionisation_energies": [1.1e-15, 1.1e-15]}, "kT = 3 eV": {"value": 6.2e-15, "with_the_methods'_highest_and_lowest_ionisation_energies": [6.2e-15, 6.3e-15]}, "kT = 5 eV": {"value": 3.3e-14, "with_the_methods'_highest_and_lowest_ionisation_energies": [3.3e-14, 3.4e-14]}, "kT = 10 eV": {"value": 1.6e-13, "with_the_methods'_highest_and_lowest_ionisation_energies": [1.6e-13, 1.6e-13]}}, "on_G₀W₀'s_levels": {"G₀W₀_levels_[binding_eV,kinetic_eV,electrons,make-up]": [[7.3, 17.4, 1, "60% Sn 5p"], [9.2, 27.7, 2, "66% C 2p"], [9.5, 28.2, 2, "66% C 2p"], [12.4, 28.2, 5, "51% C 2p, 47% H 1s"], [12.6, 26.8, 2, "52% C 2p, 40% H 1s"], [12.8, 28.0, 1, "58% C 2p, 32% H 1s"], [12.8, 32.1, 4, "75% C 2p, 20% H 1s"], [13.3, 29.5, 2, "70% C 2p"], [14.3, 26.3, 4, "66% C 2p, 30% H 1s"], [14.9, 24.2, 3, "65% C 2p, 30% H 1s"], [15.3, 23.1, 3, "64% C 2p, 30% H 1s"], [15.4, 19.5, 2, "62% C 2p"], [19.9, 33.6, 5, "39% C 2s, 36% H 1s"], [20.2, 31.7, 1, "37% C 2s, 33% H 1s"], [23.8, 34.7, 6, "60% C 2s, 29% H 1s"], [279.3, 435.5, 12, "99% C 1s", "DFT's"]], "BEB_cross_section_Å²": {"8 eV": 0.14, "10 eV": 0.772, "12 eV": 1.8, "15 eV": 4.43, "20 eV": 9.99, "30 eV": 17.5, "50 eV": 22.9, "70 eV": 23.5, "100 eV": 22.3, "200 eV": 17.1, "500 eV": 9.74, "1000 eV": 5.83}, "its_peak": {"eV": 66, "Å²": 23.6}, "BEB_rate_coefficient_for_Maxwellian_electrons_m³_per_s": {"kT = 2 eV": 1.1e-15, "kT = 3 eV": 6.9e-15, "kT = 5 eV": 3.8e-14, "kT = 10 eV": 1.8e-13}, "agreement": "Its first level, at 7.30 eV, is 5% above ωB97M-V's vertical ionisation energy without its spin–orbit shift. Its peak is 11% above that on Hartree–Fock's levels, and its rate at kT = 3 eV is 11% above theirs."}, "in_ωB97M-V": {"dipole_moment_D": 0.35, "mean_polarisability_Å³": 18.4}, "atoms_in_ωB97X-D3(BJ)_Å": "Sn 0.000 0.000 0.000; C -2.646 -1.100 1.212; C -1.367 -1.595 0.533; H -3.341 -1.928 1.433; H -2.427 -0.592 2.166; H -3.188 -0.378 0.579; H -1.602 -2.119 -0.410; H -0.838 -2.322 1.169; C -1.871 0.838 -2.278; C -1.185 1.471 -1.062; H -2.542 0.014 -1.983; H -2.480 1.571 -2.835; H -1.137 0.419 -2.987; H -0.529 2.302 -1.368; H -1.928 1.897 -0.368; C 2.164 0.304 -2.214; C 1.413 -0.784 -1.444; H 1.471 0.980 -2.742; H 2.773 0.929 -1.540; H 2.845 -0.122 -2.970; H 2.114 -1.460 -0.929; H 0.823 -1.415 -2.133", "run_times": ["ωB97X-D3(BJ) relaxations of a neutral species, with its vibrations, and its single points in four functionals and with spin–orbit coupling, and its ions at that structure, its Hartree–Fock orbitals and its dipole in small fields, in PySCF (22 atoms): 1,460 s on 8 vCPUs (AMD EPYC).", "ωB97X-D3(BJ) single points of a neutral and its cation, with the neutral's Hartree–Fock orbitals and G0W0 levels, in PySCF (22 atoms): 193 s on 8 vCPUs (AMD EPYC)."]}